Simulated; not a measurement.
{"formula": "B4C", "space_group": "R-3m", "property": "relaxed structure and ground state", "method": {"name": "PBE+D3", "program": "dft", "in_general": "The crystal is relaxed with density functional theory in a plane-wave PAW code, using PBE+D3, with spin. That is PBE, a GGA functional, with the D3(BJ) correction for dispersion forces. DFT starts from a learned potential's guess (PET-MAD or PET-OMat) where that lies near the starting structure, and from the starting structure too where the guess goes far. A few collinear magnetic orders are tried wherever a moment survives, and the relaxation keeps the starting symmetry unless such an order lowers it. All this is at 0 K, for perfectly ordered crystals, without zero-point energy, spin–orbit coupling or a Hubbard U.", "caveats": ["This is the ideal B₁₂(CCC) structure that was first published. Real boron carbide has mostly B₁₁C icosahedra and C–B–C chains, and a model of that is calculated apart."]}, "values": {"volume_Å3_per_atom": 7.28, "density_g_per_cm3": 2.52, "formation_energy_eV_per_atom": -0.031, "band_gap_eV": 1.51, "least_direct_gap_eV": 1.54, "magnetic_order": "none"}, "structure": {"cell": {"a": 5.609, "c": 12.034}, "sites": [["B", "18h", 0.1079, 0.8921, 0.386], ["B", "18h", 0.1657, 0.8343, 0.1406], ["C", "3a", 0, 0, 0], ["C", "6c", 0, 0, 0.1105]], "relaxed_in": "PBE+D3", "starting_structure": "a calculated one from the Materials Project", "before_relaxation": {"space_group": "R-3m", "cell": {"a": 5.634, "c": 12.077}, "sites": [["B", "18h", 0.108, 0.892, 0.3861], ["B", "18h", 0.1659, 0.8341, 0.1405], ["C", "3a", 0, 0, 0], ["C", "6c", 0, 0, 0.1099]]}}, "notes_on_the_results": {"notes": ["Relaxed B₄C: space group R-3m, 15 atoms in the primitive cell, 7.28 Å³ per atom, 2.52 g/cm³", "Neighbours: B1 has 6 B (1 at 1.71, 3 at 1.78 and 2 at 1.82 Å). B2 has 1 C at 1.65 Å and 5 B (2 at 1.74 and 3 at 1.78 Å). C1 has 2 C at 1.33 Å (180° apart). C2 has 1 C at 1.33 Å and 3 B at 1.65 Å.", "Formation energy: −0.031 eV per atom, from α-rhombohedral B (space group R-3m) and graphite (space group P6_3/mmc).", "Magnetism: no moments survive from a start with parallel spins.", "Band gap (PBE+D3): 1.51 eV, indirect, from a point near k = (0.33, 0, 0.29) to a point near k = (0.54, 0, 0.24). At their nearest, the two edges' k-points lie 0.27 Å⁻¹ apart. The least direct gap is 1.54 eV, at the zone-boundary point k = (0.5, 0, 0.5). Here k is in the reciprocal axes of the conventional cell."]}, "run_times": {"this_calculation": ["The learned potential PET-MAD, first guess at the structure, which DFT may not use (15 atoms): 11 s on 4 vCPUs (AMD EPYC).", "PBE+D3 single point, 2 runs (15 atoms): 9 s (80 k-points, spin-polarised) and 9 s (7×7×7 k-mesh) on 4 vCPUs (Intel Xeon).", "PBE+D3 relaxation (15 atoms, 80 k-points, 6 steps): 7 s on 4 vCPUs (Intel Xeon).", "PBE+D3 single point with band energies, 3 runs (15 atoms, 80 k-points): from 7 s (bands at 30 k-points) to 11 s (bands at 67 k-points) on 4 vCPUs (Intel Xeon), summing to 26 s.", "s-dftd3, D3 dispersion energies at several volumes (15 atoms): 1 s on 4 vCPUs (AMD EPYC).", "Together these used 4.2 vCPU-minutes."]}}